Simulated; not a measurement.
{"formula": "Rb3K3PbI8", "space_group": "R-3m", "property": "electric field gradients and quadrupole couplings", "method": {"name": "r²SCAN+rVV10", "program": "dft", "known_error": "In our tests on 74 crystals, 83 quadrupole couplings of various elements lay typically 10% from the measured ones, and within 25% four times in five, though small ones can be far off."}, "notes": ["The gradients are for atoms at rest. Vzz is the tensor's principal value of largest size. A coupling is the size of eQVzz/h, for the isotope's tabulated quadrupole moment Q (Stone, IAEA, INDC(NDS)-0833, 2021). A site's number counts its element's sites in the structure's order.", "Spin–orbit coupling is left out, which can move the gradients at and beside Pb and I. In our tests it moved some heavy elements' by next to nothing, and Bi's in Bi₂Se₃ by over half.", "We haven't compared a gradient at Pb with measurement, so the known error doesn't cover it.", "The remaining notes are on the crystal's structure and ground state.", "Without spin–orbit coupling, the gap in r²SCAN+rVV10 of a halide of Tl or Pb is typically about 10% too narrow.", "With spin–orbit coupling a gap in r²SCAN+rVV10 is usually too narrow, so it needn't be nearer the real one than the gap without."], "values": {"sites": {"Rb": {"Vzz_1e21_V_per_m2": -1.4, "asymmetry": 0.77, "isotope": "87Rb", "quadrupole_coupling_size_MHz": 4.52, "highest_NQR_line_MHz": 2.48}, "K": {"Vzz_1e21_V_per_m2": 0.46, "asymmetry": 0.53, "isotope": "39K", "quadrupole_coupling_size_MHz": 0.668, "highest_NQR_line_MHz": 0.35}, "Pb": {"Vzz_1e21_V_per_m2": 0.57, "asymmetry": 0.0}, "I1": {"Vzz_1e21_V_per_m2": 0.96, "asymmetry": 0.0, "Vzz_axis": "along c", "isotope": "127I", "quadrupole_coupling_size_MHz": 15.9, "highest_NQR_line_MHz": 4.77}, "I2": {"Vzz_1e21_V_per_m2": 14.4, "asymmetry": 0.07, "Vzz_axis": "towards a neighbouring Pb", "isotope": "127I", "quadrupole_coupling_size_MHz": 239, "highest_NQR_line_MHz": 71.7}}}, "structure": {"cell": {"a": 9.956, "c": 25.105}, "sites": [["Rb", "9d", 0.5, 0, 0.5], ["K", "9e", 0.5, 0, 0], ["Pb", "3a", 0, 0, 0], ["I", "6c", 0, 0, 0.2541], ["I", "18h", 0.1555, 0.8445, 0.0739]], "relaxed_in": "r²SCAN+rVV10", "starting_structure": "a calculated one from the Alexandria database"}, "ground_state": {"method": "r²SCAN+rVV10", "program": "dft", "energy_above_hull_meV_per_atom": 17, "magnetic_order": "none"}, "notes_on_the_results": {"notes": ["By Löwdin's projections, I1's p orbital along the axis of Vzz holds 1.92 electrons, and the two across it 1.92 each on average; I2's p orbital along the axis of Vzz holds 1.77 electrons, and the two across it 1.92 each on average. These counts move charge from anions to cations, so they compare only between sites with like neighbours, and to about 0.03 electron. In our tests an imbalance of under 0.2 electron followed the gradient poorly."]}, "run_times": {"this_property": ["r²SCAN+rVV10 single point with electric field gradients (15 atoms, 4×4×4 k-mesh): 67 s on 4 vCPUs (Intel Xeon).", "r²SCAN+rVV10 single point (15 atoms, 4×4×4 k-mesh): 92 s on 4 vCPUs (Intel Xeon).", "Together these used 11 vCPU-minutes."]}}